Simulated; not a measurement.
{"formula": "RbAgMnBr6", "space_group": "P312", "property": "effective masses", "method": {"name": "r²SCAN+U+rVV10 without spin–orbit coupling or phonons, as the bare bands' conductivity masses, averaged over each edge's carriers at 300 K", "program": "The DFT code and BoltzTraP2 26.3.1", "known_error": "Our tests don't cover masses that fail their checks, or that are from a gap under 0.1 eV."}, "notes": ["These masses can depend strongly on the U, and with the same U two codes differed by a quarter in one of our tests. Real carriers in such a crystal may hop as small polarons, which are left out.", "The remaining notes are on the crystal's structure and ground state.", "r²SCAN+U+rVV10 can choose the wrong magnetic order, or give one to a crystal that really has none."], "caution": "Some of these results are doubtful; see the notes after them.", "values": {"electron_mass_mₑ": null, "hole_mass_mₑ": null}, "structure": {"cell": {"a": 6.858, "c": 7.447}, "sites": [["Rb", "1a", 0, 0, 0], ["Ag", "1d", "1/3", "2/3", 0.5], ["Mn", "1f", "2/3", "1/3", 0.5], ["Br", "6l", 0.3774, 0.0034, 0.7081]], "relaxed_in": "r²SCAN+U+rVV10 (U = 1.7 eV on Mn)", "starting_structure": "a calculated one from the Alexandria database"}, "ground_state": {"method": "r²SCAN+U+rVV10", "program": "dft", "energy_above_hull_meV_per_atom": 109, "magnetic_order": "ferrimagnetic", "kind_of_order_is_decided_in_this_method": false}, "notes_on_the_results": {"notes": ["Carrier masses, by BoltzTraP2 on the DFT code's bands in r²SCAN+U+rVV10 without spin–orbit coupling, whose gap is 0.09 eV. They are averaged over the carriers in all of a band edge's valleys at 300 K, with one relaxation time. Below, k is in the reciprocal axes of the conventional cell. The figures in these notes are only a guide, and aren't given as values.", "Electrons, whose edge lies at a point near k = (0.67, −0.33, 0.22): 2.63 mₑ in the ab plane and 6.87 along c, with a harmonic mean of 3.31. Their density-of-states mass, that of one band with both spins which would hold as many carriers as all their valleys do, is 2.74 mₑ. At the edge's own wavevector, the next band of its spin lies 0.40 eV higher. Among the states within 0.1 eV of the edge, that vertical distance falls to about 0.19 eV. The other spin's edge lies about 3.94 eV higher.", "Holes, whose edge lies at a point near k = (0, 0, 0.11): 5.82 mₑ in the ab plane and 8.95 along c, with a harmonic mean of 6.59. Their density-of-states mass, that of one band with both spins which would hold as many carriers as all their valleys do, is 5.51 mₑ. At the edge's own wavevector, the next band of its spin lies 0.02 eV lower. Among the states within 0.1 eV of the edge, that vertical distance falls to zero. The other spin's edge lies about 0.17 eV lower.", "With a gap under 0.1 eV the masses are unsure, since a slight error in the levels could close it, or change a light mass greatly.", "The remaining notes are on the crystal's structure and ground state.", "The magnetic order is undecided, since the lowest states are too close to rank with confidence.", "The crystal has moments on Ag, which has no U, and in our tests on such compounds so narrow a gap in r²SCAN+U+rVV10 was typically a seventh of HSE06's."]}, "run_times": {"this_property": ["r²SCAN+U+rVV10 single point with band energies, 6 runs (9 atoms, 150 k-points, spin-polarised): from 10 s (bands at 11 k-points) to 76 s (bands at 320 k-points) on 16 vCPUs, summing to 3.8 min.", "BoltzTraP2, band interpolation and Boltzmann transport (9 atoms, 6 bands, 195 irreducible k-points): 5 s on 4 vCPUs (AMD EPYC).", "Together these used 61 vCPU-minutes."]}}